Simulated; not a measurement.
{"formula": "Ti4Au2Zn5", "space_group": "P2/m", "property": "orbital make-up of the electronic states", "method": {"name": "r²SCAN, with Löwdin's projections of the states", "program": "our DFT code", "known_error": "In our tests on 61 crystals, our DFT code and VASP agreed within 0.05 eV on a centre and 1 point on a share nine times in ten, but another choice of orbitals often changes a share by 10 to 60% of itself, and typically moves a centre by 0.1 eV, or by 0.3 for an early metal's d and 0.7 for a metal's p."}, "notes": ["Our DFT code projects the states on free atoms' orbitals, made orthogonal by Löwdin's method, and our own script averages over energy, so counts and shares are approximate.", "A shell's centre is the mean energy of the middle 80% of its filled states, over all its element's atoms, and its marks are the means around their 10% and 90% points. Its count includes its share of the bonds, so a formally empty shell has one too.", "In our tests against measurement (in arXiv:1505.05245 and arXiv:2007.11150), r²SCAN put the d states of Zn and Cd 1.6 to 3.2 eV too high.", "Energies are from the Fermi level, and states are counted down to −12 eV, or −17 for Ti 3d and Zn 3d. A shell may have gaps between its marks, so its centre is a mean and needn't be a level. Weight in a distant band can pull a mark far out, and the centre too.", "Densities of states are of both spins, and are converged to about 5%, except beside narrow peaks and in dips. Those at the Fermi level are averaged over about 0.1 eV, so beside a steep edge they take in its tail.", "The rest of the states lies in shells that aren't named, such as most elements' outer s, or in no orbital, as between the atoms. Most metals' empty p shells aren't projected on, so their neighbours' counts and shares take in part of that weight.", "These states are calculated without spin–orbit coupling, which would split Au 5d.", "The remaining notes are on the crystal's structure and ground state.", "r²SCAN can give a metal moments that are too large, or that the real one lacks, and can choose the wrong order."], "values": {"filled_shells": {"Ti 3d": {"electrons_per_atom": 3.1, "centre_eV": -1.52, "lower_mark_eV": -4.9, "upper_mark_eV": -0.3}, "Au 5d": {"electrons_per_atom": 9.6, "centre_eV": -5.46, "lower_mark_eV": -7.0, "upper_mark_eV": -3.8}, "Zn 3d": {"electrons_per_atom": 10.0, "centre_eV": -7.37, "lower_mark_eV": -7.8, "upper_mark_eV": -6.8}}, "states_at_the_fermi_level_per_eV_per_atom": 0.58, "mean_states_per_eV_per_atom_in_ranges_from_the_fermi_level": {"−1.5 to 0 eV": 0.69, "−0.3 to 0 eV": 0.54, "0 to 0.3 eV": 0.61, "0 to 1.5 eV": 0.71}, "shares_at_the_fermi_level_percent": {"Ti 3d": 66, "Au 5d": 3, "Zn 3d": 1, "the rest": 29}, "states_at_the_fermi_level_per_eV_per_atom_of_its_element": {"Ti 3d": 1.06, "Au 5d": 0.11, "Zn 3d": 0.013}}, "structure": {"cell": {"a": 6.776, "b": 2.842, "c": 9.174, "beta": 93.96}, "sites": [["Ti", "2m", 0.2033, 0, 0.548], ["Ti", "2m", 0.3536, 0, 0.0986], ["Au", "2n", 0.4415, 0.5, 0.3542], ["Zn", "1b", 0, 0.5, 0], ["Zn", "2n", 0.0623, 0.5, 0.2848], ["Zn", "2n", 0.2879, 0.5, 0.8347]], "relaxed_in": "r²SCAN", "starting_structure": "a calculated one from the Alexandria database"}, "ground_state": {"method": "r²SCAN", "program": "our DFT code", "energy_above_hull_meV_per_atom": 99, "magnetic_order": "ferrimagnetic"}, "notes_on_the_results": {"notes": ["Within 1.5 eV of the Fermi level the density of states, per eV and atom and averaged over about 0.1 eV, is highest (0.99) at +1.40 eV. Within 1.5 eV of the Fermi level it is lowest (0.52) at +0.40 eV.", "The remaining notes are on the crystal's structure and ground state.", "Its opposed Ti moments are equal, as in an antiferromagnet, and it counts as ferrimagnetic only because no symmetry relates their sites."]}, "run_times": {"this_property": ["Our DFT code, r²SCAN single point with density of states (11 atoms, 288 k-points, 1,610-point k-mesh for the density of states, spin-polarised): 97 s on 16 vCPUs (AMD EPYC)."]}}